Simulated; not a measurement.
{"formula": "Sr", "space_group": "Fm-3m", "property": "relaxed structure and ground state", "method": {"name": "PBEsol", "program": "dft", "in_general": "The crystal is relaxed with density functional theory in a plane-wave PAW code, using PBEsol, a GGA functional, with spin. DFT starts from a learned potential's guess (PET-MAD or PET-OMat) where that lies near the starting structure, and from the starting structure too where the guess goes far. A few collinear magnetic orders are tried wherever a moment survives, and the relaxation keeps the starting symmetry unless such an order lowers it. All this is at 0 K, for perfectly ordered crystals, without zero-point energy, spin–orbit coupling, a Hubbard U or long-range dispersion forces."}, "values": {"volume_Å3_per_atom": 51.86, "density_g_per_cm3": 2.81, "formation_energy_eV_per_atom": 0.0, "band_gap_eV": 0.0, "magnetic_order": "none"}, "structure": {"cell": {"a": 5.92}, "sites": [["Sr", "4a", 0, 0, 0]], "relaxed_in": "PBEsol", "starting_structure": "a measured one from the Crystallography Open Database", "before_relaxation": {"space_group": "Fm-3m", "cell": {"a": 6.085}, "sites": [["Sr", "4a", 0, 0, 0]]}}, "measured": ["Measured at an unlisted temperature: a = 6.085 Å (Wyckoff, Crystal Structures, volume 1, 1963; COD 9008484). The relaxed volume is 7.9% smaller."], "notes_on_the_results": {"notes": ["Relaxed Sr: space group Fm-3m, 1 atom in the primitive cell, 51.86 Å³ per atom, 2.81 g/cm³", "Neighbours: Sr has 12 Sr at 4.19 Å [cuboctahedron].", "Formation energy: 0.000 eV per atom, from fcc Sr (space group Fm-3m).", "Magnetism: no moments survive from a start with parallel spins. The first, coarse run had moments, which died in the relaxation.", "Band gap (PBEsol): none, or under 0.05 eV, as the valence and conduction bands touch or nearly do. The density of states at the Fermi level, averaged over about 0.1 eV, is 1.11 per eV per atom."]}, "run_times": {"this_calculation": ["PBEsol single point (1 atom, 6×6×6 k-mesh, spin-polarised): 1 s on 4 vCPUs (AMD EPYC).", "PBEsol relaxation, 3 runs (1 atom): from 2 s (16×16×16 k-mesh, 2 steps) to 14 s (12×12×12 k-mesh, spin-polarised, 6 steps) on 4 vCPUs, summing to 23 s.", "PBEsol single point with band energies (1 atom, 1,024 k-points, bands at 145 k-points): 3 s on 4 vCPUs (Intel Xeon).", "Together these used 1.8 vCPU-minutes."]}}